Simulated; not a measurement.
{"formula": "Mg5Rh4Zn", "space_group": "P4/mmm", "property": "orbital make-up of the electronic states", "method": {"name": "r²SCAN, with Löwdin's projections of the states", "program": "our DFT code", "known_error": "In our tests on 61 crystals, our DFT code and VASP agreed within 0.05 eV on a centre and 1 point on a share nine times in ten, but another choice of orbitals often changes a share by 10 to 60% of itself, and typically moves a centre by 0.1 eV, or by 0.3 for an early metal's d and 0.7 for a metal's p."}, "notes": ["Our DFT code projects the states on free atoms' orbitals, made orthogonal by Löwdin's method, and our own script averages over energy, so counts and shares are approximate.", "A shell's centre is the mean energy of the middle 80% of its filled states, over all its element's atoms, and its marks are the means around their 10% and 90% points. Its count includes its share of the bonds, so a formally empty shell has one too.", "In our tests against measurement (in arXiv:1505.05245 and arXiv:2007.11150), r²SCAN put the d states of Zn and Cd 1.6 to 3.2 eV too high.", "Energies are from the Fermi level, and states are counted down to −12 eV, or −17 for Zn 3d. A shell may have gaps between its marks, so its centre is a mean and needn't be a level. Weight in a distant band can pull a mark far out, and the centre too.", "Densities of states are of both spins, and are converged to about 5%, except beside narrow peaks and in dips. Those at the Fermi level are averaged over about 0.1 eV, so beside a steep edge they take in its tail."], "caution": "Some of these results are doubtful; see the notes after them.", "structure": {"cell": {"a": 3.156, "c": 15.21}, "sites": [["Mg", "1a", 0, 0, 0], ["Mg", "2g", 0, 0, 0.1976], ["Mg", "2g", 0, 0, 0.3903], ["Rh", "2h", 0.5, 0.5, 0.0994], ["Rh", "2h", 0.5, 0.5, 0.3004], ["Zn", "1d", 0.5, 0.5, 0.5]], "relaxed_in": "r²SCAN", "starting_structure": "a calculated one from the Alexandria database"}, "values": {"filled_shells": {"Rh 4d": {"electrons_per_atom": 8.9, "centre_eV": -1.85, "lower_mark_eV": -3.3, "upper_mark_eV": -0.6}, "Zn 3d": {"electrons_per_atom": 10.0, "centre_eV": -7.66, "lower_mark_eV": -7.8, "upper_mark_eV": -7.5}}, "states_at_the_fermi_level_per_eV_per_atom": 0.39, "mean_states_per_eV_per_atom_in_ranges_from_the_fermi_level": {"−1.5 to 0 eV": 1.15, "−0.3 to 0 eV": 0.44, "0 to 0.3 eV": 0.37, "0 to 1.5 eV": 0.28}, "shares_at_the_fermi_level_percent": {"Rh 4d": 55, "the rest": 45}, "states_at_the_fermi_level_per_eV_per_atom_of_its_element": {"Rh 4d": 0.53, "Zn 3d": 0.004}}, "ground_state": {"method": "r²SCAN", "program": "our DFT code", "energy_above_hull_meV_per_atom": 51, "magnetic_order": "none"}, "notes_on_the_results": {"notes": ["Within 1.5 eV of the Fermi level the density of states, per eV and atom and averaged over about 0.1 eV, is highest (1.72) at −0.90 eV. It stays above half of that from −1.78 to −0.38 eV, which reaches beyond those 1.5 eV. Within 1.5 eV of the Fermi level it is lowest (0.20) at +0.90 eV.", "The rest of the states lies in shells that aren't named, such as most elements' outer s, or in no orbital, as between the atoms. At the Fermi level it is so large that the named shells are a poor description. Most metals' empty p shells aren't projected on, so their neighbours' counts and shares take in part of that weight."]}, "run_times": {"this_property": ["Our DFT code, r²SCAN single point with density of states (10 atoms, 363 k-points, 2,205-point k-mesh for the density of states): 13 s on 16 vCPUs (AMD EPYC)."]}}